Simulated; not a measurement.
{"formula": "HfZrO4", "space_group": "P2_1", "property": "dielectric response", "method": {"name": "r²SCAN perturbation theory, at 0 K", "program": "dft", "known_error": "In our tests against measurements, in r²SCAN, electronic permittivities under 5, in transition metals' compounds, were typically 10% off (4 crystals), and static ones from 20 to 40 were 16% off (20, mostly measured at room temperature)."}, "notes": ["The indices and the reflectance, at normal incidence, hold well below the gap and above the vibrations, and the polarisability is by Clausius and Mossotti's relation. A single permittivity is a mean over directions, and the single index and the reflectance follow from the mean electronic permittivity. The principal indices are listed lowest first, and the birefringence is their spread.", "Tensors have x along a and y in the plane of a and b, and a Born tensor is that of the atom at its site's listed position, with a row for each direction of the field. An element's sites are numbered in the structure's order.", "The listed frequencies are harmonic, at Γ and transverse, with each degenerate set given once. Stability away from Γ wasn't calculated.", "The static permittivity is for a cell that keeps its shape, so it leaves out any part from a piezoelectric strain.", "The values leave out spin–orbit coupling.", "The remaining notes are on the crystal's structure and ground state.", "The gap in r²SCAN is typically 20 to 30% too narrow, by our tests."], "structure": {"cell": {"a": 5.051, "b": 5.078, "c": 5.267, "beta": 90.03}, "sites": [["Hf", "2a", 0.2324, 0, 0.032], ["Zr", "2a", 0.2341, 0.5011, 0.4687], ["O", "2a", 0.0367, 0.2498, 0.7327], ["O", "2a", 0.0386, 0.7501, 0.7709], ["O", "2a", 0.428, 0.1387, 0.3662], ["O", "2a", 0.4338, 0.6433, 0.133]], "relaxed_in": "r²SCAN", "starting_structure": "an ordered model of a disordered alloy, made by putting other elements into a structure from the Materials Project or the Crystallography Open Database and relaxing it with the learned potential PET-OMat"}, "values": {"static_permittivity": 23.6, "electronic_permittivity": 4.87, "ionic_permittivity": 18.8, "refractive_index": 2.21, "principal_refractive_indices": [2.184, 2.193, 2.244], "birefringence": 0.059, "reflectance_below_the_gap": 0.142, "electronic_polarisability_Å3_per_formula_unit": 9.09, "static_permittivity_tensor": [[25.8, 0, 0.3], [0, 24.6, 0], [0.3, 0, 20.5]], "electronic_permittivity_tensor": [[5.03, 0, 0.01], [0, 4.81, 0], [0.01, 0, 4.77]], "born_charges_e": [{"site": "Hf", "mean": 5.26, "tensor": [[5.48, 0.2, 0.37], [0.22, 5.03, 0.05], [0.01, -0.07, 5.26]]}, {"site": "Zr", "mean": 5.33, "tensor": [[5.66, 0.13, -0.32], [0.27, 5.19, -0.05], [0.03, 0, 5.14]]}, {"site": "O1", "mean": -2.62, "tensor": [[-2.59, -0.28, 0.11], [-0.22, -2.58, 0.27], [0.15, 0.22, -2.69]]}, {"site": "O2", "mean": -2.6, "tensor": [[-2.55, -0.25, -0.11], [-0.18, -2.56, -0.26], [-0.16, -0.26, -2.7]]}, {"site": "O3", "mean": -2.7, "tensor": [[-3.03, 0.75, -0.8], [0.74, -2.57, -0.32], [-0.98, -0.29, -2.49]]}, {"site": "O4", "mean": -2.67, "tensor": [[-2.96, 0.72, 0.75], [0.67, -2.51, 0.3], [0.96, 0.28, -2.52]]}], "infrared_active_frequencies_cm-1": [123, 136, 144, 156, 162, 168, 188, 226, 255, 274, 285, 296, 305, 318, 321, 332, 348, 368, 379, 394, 402, 452, 475, 478, 521, 545, 573, 584, 625, 647, 673, 689, 733], "permittivity_that_each_adds": [1.3, 0.46, 0.2, 0.62, 0.2, 0.22, 0.35, 3.96, 1.95, 0.48, 0.02, 0.59, 0.04, 2.13, 0.13, 0.32, 0.73, 0.0, 2.05, 1.91, 0.01, 0.7, 0.06, 0.0, 0.16, 0.01, 0.0, 0.02, 0.04, 0.0, 0.0, 0.01, 0.07], "other_optical_frequencies_cm-1": [], "highest_polar_longitudinal_frequency_cm-1": 790}, "measured": ["Measured on Hf0.5Zr0.5O2 (orthorhombic Pca2_1 (ferroelectric), Pca21): static permittivity 32 (film, 10 nm, 300 K, capacitance-electric field measurement).", "Measured on Hf0.5Zr0.5O2 (alloy, mixed orthorhombic/tetragonal): static permittivity 61 (298 K, 10 nm ALD film, oxygen-deficient (0.1 s ozone dose), 1 kHz, zero bias, small-signal capacitance)."], "ground_state": {"method": "r²SCAN", "program": "dft", "energy_above_hull_meV_per_atom": 19, "magnetic_order": "none"}, "notes_on_the_results": {"notes": ["Of the 18.8 that the ions add to the mean permittivity, 3.96 comes from the vibration at 226 cm⁻¹ (kinetic energy 83% O and 11% Hf), 2.13 from that at 318 cm⁻¹ (73% O and 19% Zr) and 2.05 from that at 379 cm⁻¹ (84% O). The lowest vibration that adds 0.1 or more is at 123 cm⁻¹ (46% Hf and 45% O), and adds 1.30. The polar vibrations' mean frequency, weighted by what each adds and taken over inverse squares, is 230 cm⁻¹.", "The lowest optical vibration's kinetic energy is 46% Hf and 45% O, and the highest one's 99% O."]}, "run_times": {"this_property": ["r²SCAN DFPT Γ-point phonons, permittivity and Born charges with their ground state (12 atoms, 90 k-points, 90-point k-mesh for the density and further k-points of its own for the field's response): 1.8 min on 4 vCPUs (Intel Xeon 6975P-C)."]}}